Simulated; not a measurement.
{"formula": "LiZn4As3", "space_group": "R-3m", "property": "refractive index and optical absorption", "method": {"name": "r²SCAN by independent particles, moved to HSE06's gap, without excitons, local fields, phonons or spin–orbit coupling", "program": "dft", "known_error": "In our tests on 54 crystals with direct gaps over 1.2 eV, it missed the refractive index measured below the gap by 3% on average, while Abbe numbers were about a quarter too high, and absorption near the edge was often only half the measured."}, "caution": "Some of these results are doubtful; see the notes after them.", "structure": {"cell": {"a": 4.112, "c": 31.199}, "sites": [["Li", "3a", 0, 0, 0], ["Zn", "6c", 0, 0, 0.2012], ["Zn", "6c", 0, 0, 0.4036], ["As", "3b", 0, 0, 0.5], ["As", "6c", 0, 0, 0.2797]], "relaxed_in": "r²SCAN", "starting_structure": "a calculated one, made by putting other elements into a structure from the Materials Project or the Crystallography Open Database and relaxing it with the learned potential PET-OMat"}, "values": {"refractive_index_at_long_wavelengths": 3.53, "electronic_permittivity": 12.5, "refractive_index_at_589_nm": 4.52, "refractive_index_at_589_nm_by_polarisation": {"across c": 4.6, "along c": 4.37}, "birefringence_at_long_wavelengths": 0.087, "birefringence_at_589_nm": 0.224, "abbe_number": null, "onset_of_direct_absorption_at_1_per_μm_eV": 1.75, "onset_above_band_gap_eV": 1.05, "onset_of_direct_absorption_at_10_per_μm_eV": 1.96, "direct_absorption_at_589_nm_per_μm": 18, "efficiency_of_an_ideal_solar_cell_0.5_μm_thick_by_direct_absorption_percent": 12.1}, "ground_state": {"method": "r²SCAN", "program": "dft", "energy_above_hull_meV_per_atom": 29, "magnetic_order": "none"}, "notes_on_the_results": {"notes": ["Every transition is moved up by 0.34 eV, which makes the least direct gap 0.95 eV, as in HSE06. The band gap in HSE06 is 0.70 eV, and without phonons nothing is absorbed between the two.", "The transition across r²SCAN's least direct gap, at Γ, is allowed: its Kane energy 2|p|²/m is 1.54 eV, as a mean over polarisations (2.3 across c and 0.00 along c). That is summed over the 2 transitions within about 0.03 eV of the lowest.", "Direct absorption that is under 1 per μm, but can still matter in a thick piece, begins at the least direct gap of 0.95 eV.", "Some polarisation reaches 1 per μm at 1.73 eV, and at 1.85 eV all of them do, a spread of 0.12 eV. By axis, it is first reached at 1.73 eV across c and 1.85 eV along c.", "Up to 8 eV, the mean ε₂, smoothed by 0.1 eV, has peaks of 10 at 2.4 eV, 25 at 3.7 eV and 17 at 4.7 eV.", "Light of 589 nm lies above the direct gap, so the index there is the real part of a complex one, which we haven't tested and which can change fast with the wavelength. The mean index doesn't rise from 656 nm to 486, where it is 4.59 and 3.98, so it has no Abbe number.", "Sunlight (AM1.5G) offers 60.8 mA/cm² above the band gap of 0.70 eV, of which a film 500 nm thick on a mirror, with no reflection at its front, absorbs 32.4 by direct transitions. With only the radiative loss of a perfect absorber with that gap, a film's efficiency would be 12.1%.", "Spin–orbit coupling, which is left out, narrows the band gap by 0.09 eV, and may move the onsets by as much.", "The onsets share the error of HSE06's gap. In our tests on 27 semiconductors to which it gave under 1 eV, HSE06 missed the measured gap by 0.2 eV on average.", "The remaining notes are on the crystal's structure and ground state.", "In r²SCAN, a gap as narrow as this crystal's is often half the real one, or less."]}, "run_times": {"this_property": ["HSE06 single point with band energies (8 atoms, 98 k-points, bands at 2 k-points): 28 s on 16 vCPUs (Intel Xeon).", "r²SCAN single point with independent-particle optics (8 atoms, 338 k-points, 169-point k-mesh for the optics, 79 bands, k·p interpolation between the k-points): 33 s on 4 vCPUs (Intel Xeon).", "r²SCAN single point with independent-particle optics (8 atoms, 338 k-points, 1 k-point for the optics, 12 empty bands): 19 s on 4 vCPUs (Intel Xeon).", "Together these used 11 vCPU-minutes."]}}